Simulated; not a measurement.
{"material": "amorphous Si₅₇Mg₄₃ oxide", "nominal_atomic_percent": {"Mg": 16.73, "O": 61.09, "Si": 22.18}, "how_its_cells_were_made": "The learned potential PET-MAD-S 1.6 cooled 6 melts of about 99 atoms (starting temperature 3700 to 4200 K) at 81 to 93 K/ps, with its pressure corrected to DFT's, to 45% of their starting temperature, and then to 300 K in a few ps. VASP, in r²SCAN+rVV10 without spin, then relaxed each glass's atoms and volume at 0 K. Springs kept the hot anions from pairing. So fast a quench leaves more disorder than a real glass has, and the composition may really crystallise or unmix.", "cells": 6, "density": {"method": "The volume that VASP's r²SCAN+rVV10 gave after the learned potential's quench.", "known_error": "It was 4% from the measured density (root mean square) in 45 oxide glasses and dense films.", "g_per_cm3": 2.67}, "thermal_conductivity": {"method": "Calculated by the harmonic theory of Allen and Feldman, in r²SCAN+rVV10 without spin, by our plane-wave PAW DFT code. That relaxed each cell's atoms again at its volume, to 0.003 eV/Å, and found its force constants by perturbation theory, at 500 eV and Γ. They were interpolated to 4×4×4 wavevectors, with the long-ranged forces of the Born charges. A mode's diffusivity sums its couplings to the others by the heat flux, and we gave that sum's delta function a Gaussian's standard deviation of 1.4 to 1.5 meV, which is four spacings of the lower half of the modes. The modes have Bose–Einstein statistics, and the structure is frozen at every temperature. Anharmonicity, the long free paths of sound waves, any electrons' heat and a film's interfaces are left out.", "known_error": "It usually reads low, and it failed its check on films. For about 55 bulk oxide glasses at room temperature, it gave a median 0.8 of the measured value, and 0.65 to 1.1 for eight in ten. About a quarter of those were measured as diffusivities, which we multiplied by our own heat capacities. For 19 oxide and nitride films the median was 0.8 too, but that range was 0.5 to 1.6, and it predicted the changes between one laboratory's films no better than assuming none. In–Zn and In–Ga–Zn oxides read 0.45 to 0.75, and no oxide of Hf or Zr could be checked. Other temperatures are nearly unchecked, and the cold values can be much lower still, as Si₃N₄'s was at 100 K.", "numerical_tests": "In tests on three to fourteen oxide cells each, other k-points, a higher cutoff or HSE06 moved the value at 300 K by under 2%. Twice the atoms moved Al₂O₃'s by 2%, and SiO₂'s by −1 ± 8%. VASP's force constants, with our own sum, agreed within 3% in two cells.", "at_300_k_w_per_m_k": 1.04, "its_standard_error_over_the_cells": 0.02, "by_cell_at_300_k_w_per_m_k": {"1": 1.04, "2": 0.933, "3": 1.05, "4": 1.09, "5": 1.07, "6": 1.07}, "thermal_diffusivity_at_300_k_mm2_per_s": 0.491, "by_temperature_w_per_m_k": {"100 K": 0.496, "150 K": 0.715, "200 K": 0.865, "250 K": 0.969, "300 K": 1.04, "400 K": 1.14, "500 K": 1.2, "600 K": 1.24}}, "minimum_thermal_conductivity": {"method": "Cahill and Pohl's formula, for comparison, with the speeds of sound from Voigt's averages of VASP's r²SCAN+rVV10 elastic constants. For those a learned potential proposed how the ions follow a strain.", "known_error": "For about 75 oxides and nitrides, the value at 300 K was a median 1.0 times the measured one, and 0.7 to 1.6 for eight in ten. Such cells' Young's moduli average about a fifth under the measured ones, so the speeds are probably a tenth low.", "longitudinal_and_transverse_speeds_km_per_s": [6.49, 3.64], "at_300_k_w_per_m_k": 1.2, "at_high_temperature_w_per_m_k": 1.4}, "thermodynamics": {"method": "Our harmonic sums over the same r²SCAN+rVV10 modes of our DFT code, at constant volume.", "known_error": "They weren't checked against measurements. They leave out anharmonicity, expansion, the glass transition and the configurational entropy.", "heat_capacity_j_per_g_k": {"100 K": 0.276, "150 K": 0.449, "200 K": 0.591, "250 K": 0.705, "300 K": 0.796, "400 K": 0.929, "500 K": 1.01, "600 K": 1.07}, "vibrational_entropy_at_300_k_j_per_k_and_mole_of_atoms": 14.8, "zero_point_energy_mev_per_atom": 93.4}, "vibrations": {"method": "Our sums over the same harmonic r²SCAN+rVV10 modes and Allen–Feldman diffusivities of our DFT code, with the cells pooled. A participation ratio is 1 where all atoms share a mode's energy equally.", "known_error": "They weren't checked against measurements. In four cells of various glasses, VASP's wavenumbers agreed within about 5 cm⁻¹ (root mean square). So small a cell describes the lowest band poorly, and overstates a localised mode's participation ratio.", "columns": ["per cent of the modes", "their mean diffusivity in mm²/s", "per cent of the conductivity at 300 K", "their mean participation ratio at Γ", "per cent of the infrared intensity at Γ, by the Born charges of every cell"], "by_wavenumber_per_cm": {"0 to 100": [4.6, 0.946, 13.6, 0.42, 0.4], "100 to 200": [13.1, 0.705, 28.0, 0.49, 1.7], "200 to 300": [14.7, 0.559, 23.2, 0.45, 4.3], "300 to 400": [14.1, 0.447, 16.0, 0.46, 7.2], "400 to 500": [12.9, 0.35, 10.0, 0.46, 11.4], "500 to 600": [10.0, 0.282, 5.2, 0.38, 9.8], "600 to 700": [4.9, 0.176, 1.3, 0.23, 4.3], "700 to 800": [4.5, 0.13, 0.7, 0.2, 3.9], "800 to 900": [3.0, 0.057, 0.2, 0.09, 7.0], "900 to 1000": [7.0, 0.146, 0.7, 0.14, 21.0], "1000 to 1100": [6.9, 0.21, 0.8, 0.18, 18.8], "1100 to 1200": [3.8, 0.227, 0.4, 0.1, 9.1], "1200 to 1300": [0.6, 0.153, 0.0, 0.05, 1.1]}}, "dielectric_response": {"method": "Perturbation theory in r²SCAN+rVV10 by our DFT code, on a shifted 2×2×2 mesh, with the ions' part from the harmonic modes at Γ. One soft mode can dominate that part in a cell, so these are medians over every cell.", "known_error": "These weren't themselves checked against measurements. In 356 oxide cells both constants were a median 2% above those of a method in VASP, whose static constant erred by about 25% against measured oxides. That one was 1.6 to 1.8 times too high for five of nine films with much La or Zr, and only 0.4 to 0.6 of the four highest measured constants, those of Nb₂O₅, SrTa₂O₆, LaLuO₃ and a bismuth borate.", "electronic_dielectric_constant": 2.5, "static_dielectric_constant": 6.72, "mean_born_charges_e": {"Mg": 2.02, "O": -1.68, "Si": 3.11}}, "run_times": ["r²SCAN+rVV10 relaxation, perturbation theory with a field and Allen–Feldman sums in our DFT code, 6 runs (98 to 100 atoms): 358 to 407 s each on 16 vCPUs (AMD EPYC)."]}